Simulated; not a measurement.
{"formula": "Sr2RhIr2", "space_group": "Immm", "property": "Bader charges", "method": {"name": "r²SCAN, with Bader's analysis of the density", "program": "our DFT code", "known_error": "In our tests on over 100 crystals, our DFT code's and VASP's mean charges of an element differed by 0.01 e in the median, and by about 0.3 e at most, in perchlorates, where our DFT code's match a calculation with all the electrons."}, "notes": ["A Bader charge is not an oxidation state: in a salt it's usually smaller, and in an alloy it also counts how the atoms share the space.", "Our own script averages the atoms' charges, and gives any maximum of the density on a bond between two like atoms of a non-metal or metalloid to those atoms.", "Electrons between the atoms, as in an electride, count as an atom's unless the density has a maximum there.", "The values leave out spin–orbit coupling.", "The remaining notes are on the crystal's structure and ground state.", "The magnetic orders were compared without spin–orbit coupling, which is strong on Rh, and can change which is lowest.", "r²SCAN can give a metal moments that are too large, or that the real one lacks, and can choose the wrong order."], "structure": {"cell": {"a": 4.705, "b": 4.959, "c": 9.701}, "sites": [["Sr", "4i", 0, 0, 0.3078], ["Rh", "2b", 0, 0.5, 0.5], ["Ir", "4g", 0, 0.2536, 0]], "relaxed_in": "r²SCAN", "starting_structure": "a calculated one from the Alexandria database"}, "values": {"mean_charges_e": {"Sr": 1.33, "Rh": -0.68, "Ir": -0.99}, "mean_basin_volumes_Å3": {"Sr": 18.6, "Rh": 24.4, "Ir": 25.8}}, "ground_state": {"method": "r²SCAN", "program": "our DFT code", "energy_above_hull_meV_per_atom": 13, "magnetic_order": "antiferromagnetic"}, "run_times": {"this_property": ["Our DFT code, r²SCAN single point with Bader charges (10 atoms, 480 k-points, spin-polarised): 55 s on 16 vCPUs (AMD EPYC)."]}}